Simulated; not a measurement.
{"formula": "LaAg", "space_group": "Pm-3m", "property": "relaxed structure and ground state", "method": {"name": "r²SCAN0", "program": "dft", "in_general": "The crystal is relaxed with density functional theory in a plane-wave PAW code, using r²SCAN0, a hybrid of r²SCAN with a quarter of exact exchange, with spin. DFT starts from a learned potential's guess (PET-MAD or PET-OMat) where that lies near the starting structure, and from the starting structure too where the guess goes far. A few collinear magnetic orders are tried wherever a moment survives, and the relaxation keeps the starting symmetry unless such an order lowers it. All this is at 0 K, for perfectly ordered crystals, without zero-point energy, spin–orbit coupling, a Hubbard U or long-range dispersion forces. Here r²SCAN relaxes each crystal first and searches its magnetic orders. r²SCAN0 then relaxes it again on a coarser k-mesh, and its energy is corrected to the usual mesh by the change that r²SCAN shows between the two. In HSE06, where we tested it, that leaves an error of about 2 meV per atom in an insulator, and up to 20 in a metal. Where both functionals give a crystal no moments and a gap of over 0.15 eV, and r²SCAN shows that the coarser mesh displaces its structure, that is corrected in the same way."}, "notes": ["r²SCAN0 began from r²SCAN's result, and ran on a coarser k-mesh. Its energy is corrected to the usual mesh by the change that r²SCAN shows between the two, which in a metal leaves it uncertain by 5 to 20 meV per atom."], "values": {"volume_Å3_per_atom": 28.16, "density_g_per_cm3": 7.28, "formation_energy_eV_per_atom": -0.291, "band_gap_eV": 0.0, "magnetic_order": "none"}, "structure": {"cell": {"a": 3.833}, "sites": [["La", "1a", 0, 0, 0], ["Ag", "1b", 0.5, 0.5, 0.5]], "relaxed_in": "r²SCAN0", "starting_structure": "a calculated one from the Materials Project", "before_relaxation": {"space_group": "Pm-3m", "cell": {"a": 3.811}, "sites": [["La", "1a", 0, 0, 0], ["Ag", "1b", 0.5, 0.5, 0.5]]}}, "notes_on_the_results": {"notes": ["Relaxed LaAg: space group Pm-3m, 2 atoms in the primitive cell, 28.16 Å³ per atom, 7.28 g/cm³", "Neighbours: La has 8 Ag at 3.32 Å and 6 La at 3.83 Å. Ag has 8 La at 3.32 Å [cube]. The shortest Ag–Ag distance is 3.83 Å.", "Formation energy: −0.291 eV per atom, from double hcp La (space group P6_3/mmc) and fcc Ag (space group Fm-3m).", "Magnetism: no moments. No lower state with moments came from a search in r²SCAN.", "r²SCAN had relaxed the crystal to 27.79 Å³ per atom.", "Band gap (r²SCAN0): none, so it is a metal."]}, "run_times": {"this_calculation": ["The learned potential PET-MAD, first guess at the structure, which DFT may not use (2 atoms): 10 s on 4 vCPUs (AMD EPYC).", "r²SCAN single point, 11 runs: from 1 s (2 atoms, 11×11×11 k-mesh, light settings) to 12 s (4 atoms, 512 k-points, spin-polarised, light settings) on 4 vCPUs, summing to 58 s.", "r²SCAN relaxation, 2 runs (2 atoms, 4 steps): 11 s (13×13×13 k-mesh) and 17 s (4,000 k-points) on 4 vCPUs (Intel Xeon 6975P-C).", "r²SCAN0 relaxation (2 atoms, 864 k-points, 4 steps): 3.4 min on 16 vCPUs (AMD EPYC).", "Together these used 61 vCPU-minutes."]}}